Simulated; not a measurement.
{"formula": "WN2", "space_group": "Fd-3m", "property": "surface energy and band edges", "of": {"face": "(1 0 0)", "termination": "half a plane of N, with W at 1.06 Å beneath it as cut"}, "method": {"name": "r²SCAN on a slab, with HSE06 for the band edges that are marked so", "program": "dft", "known_error": "In our tests on ten faces, ionisation energies were on average 0.4 eV off in HSE06 and 0.8 in r²SCAN, and up to 1.1 and 1.7 too low (MgO), and seven faces' affinities 0.3 and 0.4 eV off on average, and up to 0.9 and 1.2; the surface energy is untested."}, "notes": ["The cut leaves half of one plane on each side, and a face that ends in a whole plane can have very different values.", "The cut breaks 5.5 W–N (1.84 Å) bonds per nm², for the two new faces together.", "The slab is bare and stoichiometric. A learned potential (PET-OMat) chose its cut and starting positions, from which r²SCAN relaxed it, with its middle held. A reconstruction may have been missed.", "The values leave out spin–orbit coupling."], "caution": "Some of these results are doubtful; see the notes after them.", "values": {"surface_energy_J_per_m2": 1.11, "ionisation_energy_eV": 6.16, "electron_affinity_eV": 5.21, "ionisation_energy_hse06_eV": 6.54, "electron_affinity_hse06_eV": 5.14, "gap_at_face_eV": 0.96, "tensile_surface_stress_averaged_over_directions_N_per_m": 0.7, "outer_atoms_move_out_from_slab_middle_A": {"N": {"least": -1.73, "greatest": 0.1}}}, "structure": {"origin_choice": 2, "cell": {"a": 8.504}, "sites": [["W", "8a", 0.125, 0.125, 0.125], ["N", "16c", 0, 0, 0]], "relaxed_in": "r²SCAN", "starting_structure": "a calculated one from the Materials Project", "slab": {"atoms": 72, "thickness_A": 25.5, "surface_cell": {"a": 8.5, "b": 8.5, "gamma": 90.0}}}, "ground_state": {"method": "r²SCAN", "program": "dft", "energy_above_hull_meV_per_atom": 166, "magnetic_order": "none"}, "notes_on_the_results": {"notes": ["Relaxing forms new W–N bonds of 1.96 Å in place of severed ones, and doubles the face's cell.", "It moves N atoms by up to 2.5 Å, so the values are of a face that has rearranged, and may no longer end as it was cut.", "The surface stress isn't converged with thickness: a thinner slab gives 0.9 N/m.", "The remaining notes are on the crystal's structure and ground state.", "The crystal's relaxation moved far from the starting structure.", "The crystal's relaxation began in space group I-42d with 6 atoms in the primitive cell, and ended within 0.03 Å of the higher symmetry of space group Fd-3m.", "Another structure of this formula, one from the Materials Project in space group P6_3/mmc, lies 59 meV per atom below the crystal.", "At its size, the gap in r²SCAN is typically 20 to 40% too narrow, by our tests, and can be under half the real one."]}, "run_times": {"this_property": ["The learned potential PET-OMat, first guess at the structure, which DFT may not use (6 atoms): 8 s on 4 vCPUs (AMD EPYC).", "The learned potential PET-OMat, screening and relaxations of candidate slabs, 3 runs (at most 128 atoms): from 2.1 min (1 face) to 5.8 min (7 faces) on 16 vCPUs (AMD EPYC), summing to 11 min.", "r²SCAN relaxation in a fixed cell, 7 runs (cell with vacuum): from 58 s (48 atoms, 9 k-points, 8 steps) to 3.2 min (84 atoms, 12 k-points, 7 steps) on 16 vCPUs (AMD EPYC), summing to 13 min.", "r²SCAN single point, 19 runs: from 13 s (36 atoms, 6 k-points, cell with vacuum) to 5.5 min (84 atoms, 30 k-points, cell with vacuum) on 16 vCPUs (AMD EPYC), summing to 26 min.", "r²SCAN single point, 5 runs: from 12 s (6 atoms, 175 k-points) to 42 s (6 atoms, 1,134 k-points) on 4 vCPUs (AMD EPYC), summing to 1.9 min.", "r²SCAN single point with band energies, 3 runs (cell with vacuum): from 86 s (60 atoms, 15 k-points, bands at 17 k-points) to 4.1 min (84 atoms, 27 k-points, bands at 11 k-points) on 16 vCPUs (AMD EPYC), summing to 7.6 min.", "r²SCAN single point with band energies (6 atoms, 5×5×5 k-mesh, bands at 1 k-point): 7 s on 4 vCPUs (AMD EPYC).", "HSE06 single point with band energies (6 atoms, 5×5×5 k-mesh, bands at 1 k-point): 19 s on 16 vCPUs (AMD EPYC).", "HSE06 single point (6 atoms, 5×5×5 k-mesh): 19 s on 16 vCPUs (AMD EPYC).", "HSE06 single point, 3 runs (cell with vacuum): from 89 s (48 atoms, 4 k-points) to 13 min (60 atoms, 8 k-points) on 16 vCPUs (AMD EPYC), summing to 16 min.", "Together these used 20 vCPU-hours.", "These runs were for 6 cuts of its faces together."]}}